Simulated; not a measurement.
{"formula": "RbSr2NpO6", "space_group": "P2_1/c", "property": "effective masses", "method": {"name": "r²SCAN without spin–orbit coupling or phonons, as the bare bands' conductivity masses, averaged over each edge's carriers at 300 K", "program": "The DFT code and BoltzTraP2 26.3.1"}, "notes": ["A carrier's mass is the harmonic mean over directions.", "The distance to the next band is the least at one k-point, among the states within 0.1 eV of the edge.", "A density-of-states mass gives the effective density of states at 300 K, and can lie under the conductivity mass where a band isn't parabolic.", "Values are capped at 50 mₑ. A heavier mass is only rough, and the interpolation's noise can make it far too light.", "In reality an actinide's 5f bands are much changed by spin–orbit coupling and by correlation, which are left out, so the figures for any edge that is made of them are only a rough guide.", "Coordinates of k are in the reciprocal axes of the conventional cell.", "The remaining notes are on the crystal's structure and ground state.", "Where empty 5f levels set the gap, that in r²SCAN can be far narrower than a hybrid functional's, and we haven't tested it against measurement.", "With spin–orbit coupling a gap in r²SCAN is usually too narrow, so it needn't be nearer the real one than the gap without."], "caution": "Some of these results are doubtful; see the notes after them.", "structure": {"cell": {"a": 6.039, "b": 6.48, "c": 10.757, "beta": 123.39}, "sites": [["Rb", "2a", 0, 0, 0], ["Sr", "4e", 0.2148, 0.0186, 0.7204], ["Np", "2d", 0.5, 0, 0.5], ["O", "4e", 0.2018, 0.1481, 0.4886], ["O", "4e", 0.2208, 0.7118, 0.8621], ["O", "4e", 0.4552, 0.1508, 0.3222]], "relaxed_in": "r²SCAN", "starting_structure": "a calculated one from the Alexandria database"}, "values": {"electron_mass_mₑ": "over 50", "electron_masses_by_direction_mₑ": {"along b": "over 50", "at 7° from a": "over 50", "at 7° from the normal to the ab plane": "over 50"}, "electron_density_of_states_mass_mₑ": 45, "effective_density_of_conduction_states_at_300_K_per_cm3": 7.5e+21, "conduction_bottom_at": "zone-boundary point k = (0.5, 0.5, 0)", "distance_to_the_next_conduction_band_eV": 0.0, "hole_mass_mₑ": 5.1, "hole_masses_by_direction_mₑ": {"along b": 3.5, "at 5° from the normal to the ab plane": 4.9, "at 5° from a": 9.9}, "hole_density_of_states_mass_mₑ": 7.1, "effective_density_of_valence_states_at_300_K_per_cm3": 4.7e+20, "valence_top_at": "Γ", "distance_to_the_next_valence_band_eV": 0.0}, "ground_state": {"method": "r²SCAN", "program": "dft", "energy_above_hull_meV_per_atom": 27, "magnetic_order": "none"}, "notes_on_the_results": {"notes": ["Electrons, whose edge lies at the zone-boundary point k = (0.5, 0.5, 0): 160 mₑ along b, 810 at 7° from a and 3700 at 7° from the normal to the ab plane, with a harmonic mean of 380. Their density-of-states mass, with all bands and valleys, is 44.9 mₑ. Two bands meet at the edge, to within 5 meV.", "HSE06 puts the conduction bottom at zone-boundary point k = (0.5, 0.5, −0.5), so the electrons' masses may differ from these.", "The gap of these bands, 1.45 eV, is well under HSE06's with spin–orbit coupling, 2.80, so their edges may be other states than the real ones, or have other shapes."], "on_the_method": {"known_error": "We have no test on bands as narrow as its electrons' and holes', whose masses depend strongly on the functional, and whose real carriers often hop as small polarons."}}, "run_times": {"this_property": ["r²SCAN single point with band energies, 5 runs (20 atoms, 24 k-points): from 15 s (bands at 48 k-points) to 68 s (bands at 320 k-points) on 16 vCPUs (Intel Xeon), summing to 4.5 min.", "r²SCAN single point with band energies (20 atoms, 24 k-points, bands at 1 k-point): 28 s on 4 vCPUs (Intel Xeon).", "BoltzTraP2, band interpolation and Boltzmann transport (20 atoms, 10 bands, 560 irreducible k-points): 6 s on 4 vCPUs (AMD EPYC).", "Together these used 73 vCPU-minutes."]}}